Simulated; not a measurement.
{"material": "monolayer WSi₂N₄ on In(001)", "family": "contacts to monolayer semiconductors", "design": {"channel": "WSi2N4", "contact": "In", "face": "(001)"}, "system": "monolayer WSi₂N₄ on In(001)", "channel": "WSi₂N₄", "contact": "In", "contact_structure": "body-centred tetragonal", "contact_face": "(001)", "method": "One unstrained sheet on a slab of the contact, relaxed in r²SCAN+rVV10 by our DFT code, with 0.1 eV of Gaussian smearing, from a structure that the learned potential PET-MAD had chosen and relaxed. The free sheet's HSE06 band edges, with spin–orbit shifts from r²SCAN in VASP, are placed by the electrostatic potential at the sheet's innermost atoms. The values are the cells' weighted mean.", "check_against_measurements": {"summary": "Against published spectra of 18 monolayers on clean conductors (such as those of Bruix et al.), hole barriers were 0.20 eV off (root mean square, and 0.64 at worst), and the change from one channel to another 0.13 eV off, while three monolayer transistors' electron barriers (Xing et al. and Liu et al.) were 0.16 to 0.63 eV under the calculated ones. The change from one contact to another is much less sure: in those spectra it was 0.23 eV off, no better than predicting no change (0.20), and in devices, mostly of thicker flakes that were calculated as one sheet, it was 0.34 eV off against 0.42, a gain that rests on one laboratory's series, with only 5 of 14 large calculated changes measured at half their size or more. One more measured contact gave no result, as its relaxation didn't settle. A later comparison, with one spectrum each of MoSSe, WSSe, PtTe₂, phosphorene, arsenene and PbI₂ (such as that of Sakano et al.), was worse: their hole barriers were 0.38 eV off (0.73 for phosphorene), and a change of channel 0.41 eV, against 0.73 for predicting none. Beyond those, only the dichalcogenides of Mo and W, PtSe₂, InSe and GaSe were compared. The other properties, the metallic compounds and most of the other contacts weren't.", "properties": {"electron barrier": {"bar": "missed, with an error of 0.23 eV in a change of contact in spectra, against 0.20 for predicting no change, though it met the bar in devices and, over all the spectra, for a change of channel", "least_change_taken_as_resolved": "0.45 eV"}, "hole barrier": {"bar": "missed, with an error of 0.23 eV in a change of contact in spectra, against 0.20 for predicting no change, though it met the bar in devices and, over all the spectra, for a change of channel", "least_change_taken_as_resolved": "0.45 eV"}}, "failed": {"a barrier's change between two contacts, against spectra": "an error in a change of 0.23 eV, against a bar of 0.40 and 0.20 for predicting no change, though it beat that against devices"}}, "limits": "This is an ideal, clean and static contact to an undoped sheet, unlike a metal that is evaporated straight onto one. The free sheet's edges are moved rigidly, which leaves out the contact's screening of the gap and the mixing of their states. Barriers read from transistors can be far lower. Only pure Fe, Co and Ni have spin, and no charge density wave is looked for, though a contact's free top layer can relax into one. The sheet can shift one thin slab's work function by up to about 0.3 eV.", "definitions": "The electron barrier is the sheet's conduction edge less the Fermi level, and the hole barrier the Fermi level less its valence edge. The spacing is between the two facing planes of atoms. The work of separation parts the two without letting either relax.", "free_sheet": {"structure": "MoSi₂N₄ type (α₁)", "lattice_A": [2.892, 2.892], "ionisation_energy_eV": 5.548, "electron_affinity_eV": 2.854}, "values": {"electron_barrier_eV": 0.889, "hole_barrier_eV": 1.806, "work_function_of_slab_underside_eV": 4.052, "vacuum_level_change_on_adding_sheet_eV": -0.308, "rigid_work_of_separation_J_per_m2": 0.293, "spacing_between_outer_planes_A": 3.559}, "cells": [{"contact_thickness": "4 planes", "contact_strains": [0.0275, -0.0051], "area_A2": 115.88, "weight": 0.5, "values": {"electron_barrier_eV": 0.851, "hole_barrier_eV": 1.843, "work_function_of_slab_underside_eV": 4.023, "vacuum_level_change_on_adding_sheet_eV": -0.317, "rigid_work_of_separation_J_per_m2": 0.291, "spacing_between_outer_planes_A": 3.559}, "largest_force_eV_per_A": 0.025, "structure_from_learned_potential": {"cell_A": [[-2.892, 10.018, 0.0], [-11.567, 0.0, 0.0], [0.0, 0.0, 31.602]], "symbols": ["W", "N", "Si", "N", "N", "Si", "N", "W", "N", "Si", "N", "N", "Si", "N", "W", "N", "Si", "N", "N", "Si", "N", "W", "N", "Si", "N", "N", "Si", "N", "W", "N", "Si", "N", "N", "Si", "N", "W", "N", "Si", "N", "N", "Si", "N", "W", "N", "Si", "N", "N", "Si", "N", "W", "N", "Si", "N", "N", "Si", "N", "W", "N", "Si", "N", "N", "Si", "N", "W", "N", "Si", "N", "N", "Si", "N", "W", "N", "Si", "N", "N", "Si", "N", "W", "N", "Si", "N", "N", "Si", "N", "W", "N", "Si", "N", "N", "Si", "N", "W", "N", "Si", "N", "N", "Si", "N", "W", "N", "Si", "N", "N", "Si", "N", "W", "N", "Si", "N", "N", "Si", "N", "In", "In", "In", "In", "In", "In", "In", "In", "In", "In", "In", "In", "In", "In", "In", "In", "In", "In", "In", "In", "In", "In", "In", "In", "In", "In", "In", "In", "In", "In", "In", "In", "In", "In", "In", "In", "In", "In", "In", "In", "In", "In", "In", "In"], "positions_A": [[-12.816, 7.301, 21.099], [-12.818, 8.97, 22.368], [-12.818, 8.968, 24.095], [-11.371, 8.134, 24.602], [-12.817, 8.971, 19.827], [-12.814, 8.97, 18.109], [-11.37, 8.135, 17.598], [-14.263, 9.805, 21.099], [-14.264, 11.474, 22.368], [-14.264, 11.472, 24.095], [-12.818, 10.638, 24.602], [-14.263, 11.475, 19.827], [-14.259, 11.474, 18.11], [-12.815, 10.639, 17.596], [-15.708, 12.31, 21.098], [-15.71, 13.979, 22.368], [-15.71, 13.977, 24.094], [-14.263, 13.143, 24.602], [-15.709, 13.979, 19.826], [-15.704, 13.979, 18.108], [-14.26, 13.144, 17.597], [-17.154, 14.814, 21.098], [-17.156, 16.483, 22.368], [-17.156, 16.481, 24.094], [-15.709, 15.647, 24.602], [-17.155, 16.483, 19.826], [-17.149, 16.484, 18.109], [-15.706, 15.649, 17.596], [-9.925, 7.301, 21.098], [-9.925, 8.97, 22.368], [-9.926, 8.968, 24.094], [-8.479, 8.134, 24.601], [-9.925, 8.97, 19.827], [-9.924, 8.97, 18.108], [-8.478, 8.135, 17.596], [-11.37, 9.805, 21.099], [-11.371, 11.475, 22.368], [-11.372, 11.473, 24.095], [-9.925, 10.638, 24.602], [-11.371, 11.474, 19.827], [-11.37, 11.474, 18.11], [-9.924, 10.639, 17.597], [-12.816, 12.31, 21.099], [-12.817, 13.979, 22.368], [-12.818, 13.977, 24.095], [-11.371, 13.143, 24.602], [-12.816, 13.979, 19.828], [-12.815, 13.978, 18.11], [-11.37, 13.143, 17.597], [-14.262, 14.814, 21.099], [-14.264, 16.483, 22.368], [-14.264, 16.482, 24.095], [-12.817, 15.647, 24.602], [-14.262, 16.483, 19.827], [-14.261, 16.483, 18.109], [-12.816, 15.647, 17.596], [-7.033, 7.301, 21.097], [-7.034, 8.97, 22.366], [-7.034, 8.968, 24.094], [-5.588, 8.134, 24.601], [-7.031, 8.972, 19.824], [-7.034, 8.969, 18.108], [-5.585, 8.136, 17.586], [-8.479, 9.805, 21.098], [-8.48, 11.474, 22.367], [-8.48, 11.472, 24.094], [-7.034, 10.638, 24.601], [-8.478, 11.475, 19.825], [-8.481, 11.475, 18.109], [-7.033, 10.641, 17.587], [-9.925, 12.31, 21.098], [-9.925, 13.979, 22.367], [-9.926, 13.977, 24.094], [-8.48, 13.142, 24.601], [-9.924, 13.979, 19.826], [-9.926, 13.98, 18.11], [-8.478, 13.145, 17.592], [-11.371, 14.814, 21.099], [-11.371, 16.484, 22.367], [-11.372, 16.481, 24.094], [-9.926, 15.647, 24.601], [-11.371, 16.483, 19.826], [-11.37, 16.483, 18.107], [-9.924, 15.649, 17.594], [-4.141, 7.301, 21.098], [-4.142, 8.97, 22.367], [-4.142, 8.968, 24.094], [-2.696, 8.134, 24.602], [-4.142, 8.969, 19.825], [-4.136, 8.971, 18.108], [-2.693, 8.135, 17.596], [-5.587, 9.805, 21.098], [-5.588, 11.474, 22.367], [-5.588, 11.472, 24.094], [-4.142, 10.638, 24.602], [-5.588, 11.474, 19.824], [-5.583, 11.476, 18.107], [-4.138, 10.64, 17.594], [-7.033, 12.31, 21.098], [-7.034, 13.979, 22.367], [-7.034, 13.977, 24.094], [-5.588, 13.142, 24.601], [-7.033, 13.98, 19.825], [-7.031, 13.979, 18.108], [-5.584, 13.145, 17.592], [-8.479, 14.814, 21.098], [-8.48, 16.483, 22.366], [-8.48, 16.481, 24.094], [-7.034, 15.647, 24.601], [-8.478, 16.485, 19.824], [-8.479, 16.483, 18.108], [-7.03, 15.649, 17.59], [-5.523, 8.188, 14.441], [-3.766, 5.559, 14.407], [-1.93, 2.839, 14.327], [-0.02, 0.04, 14.346], [-10.018, 9.196, 14.267], [-8.102, 6.314, 14.258], [-6.174, 3.472, 14.356], [-4.375, 0.786, 14.448], [-12.624, 7.304, 14.361], [-10.819, 4.612, 14.374], [-8.986, 1.944, 14.312], [-3.286, 7.741, 11.864], [-1.446, 5.009, 11.864], [-11.173, 2.277, 11.864], [-12.225, 9.562, 11.864], [-7.755, 8.652, 11.864], [-5.915, 5.92, 11.864], [-4.075, 3.187, 11.864], [-2.235, 0.455, 11.864], [-10.384, 6.83, 11.864], [-8.544, 4.098, 11.864], [-6.704, 1.366, 11.864], [-12.619, 7.286, 9.455], [-10.779, 4.554, 9.455], [-8.938, 1.821, 9.455], [-9.99, 9.107, 9.455], [-5.521, 8.196, 9.455], [-3.68, 5.464, 9.455], [-1.84, 2.732, 9.455], [0.0, 0.0, 9.455], [-8.15, 6.375, 9.455], [-6.31, 3.643, 9.455], [-4.469, 0.911, 9.455], [-10.384, 6.83, 7.0], [-8.544, 4.098, 7.0], [-6.704, 1.366, 7.0], [-7.755, 8.652, 7.0], [-3.286, 7.741, 7.0], [-1.446, 5.009, 7.0], [-11.173, 2.277, 7.0], [-12.225, 9.562, 7.0], [-5.915, 5.92, 7.0], [-4.075, 3.187, 7.0], [-2.235, 0.455, 7.0]]}, "structure_after_dft": {"cell_A": [[-2.892, 10.018, 0.0], [-11.567, 0.0, 0.0], [0.0, 0.0, 31.602]], "symbols": ["W", "N", "Si", "N", "N", "Si", "N", "W", "N", "Si", "N", "N", "Si", "N", "W", "N", "Si", "N", "N", "Si", "N", "W", "N", "Si", "N", "N", "Si", "N", "W", "N", "Si", "N", "N", "Si", "N", "W", "N", "Si", "N", "N", "Si", "N", "W", "N", "Si", "N", "N", "Si", "N", "W", "N", "Si", "N", "N", "Si", "N", "W", "N", "Si", "N", "N", "Si", "N", "W", "N", "Si", "N", "N", "Si", "N", "W", "N", "Si", "N", "N", "Si", "N", "W", "N", "Si", "N", "N", "Si", "N", "W", "N", "Si", "N", "N", "Si", "N", "W", "N", "Si", "N", "N", "Si", "N", "W", "N", "Si", "N", "N", "Si", "N", "W", "N", "Si", "N", "N", "Si", "N", "In", "In", "In", "In", "In", "In", "In", "In", "In", "In", "In", "In", "In", "In", "In", "In", "In", "In", "In", "In", "In", "In", "In", "In", "In", "In", "In", "In", "In", "In", "In", "In", "In", "In", "In", "In", "In", "In", "In", "In", "In", "In", "In", "In"], "positions_A": [[-12.818, 7.296, 21.161], [-12.819, 8.966, 22.412], [-12.819, 8.966, 24.146], [-11.373, 8.131, 24.64], [-12.819, 8.966, 19.91], [-12.818, 8.966, 18.175], [-11.373, 8.131, 17.685], [-14.264, 9.801, 21.161], [-14.264, 11.47, 22.412], [-14.264, 11.47, 24.146], [-12.819, 10.635, 24.64], [-14.264, 11.47, 19.91], [-14.264, 11.471, 18.175], [-12.818, 10.636, 17.685], [-15.71, 12.305, 21.161], [-15.71, 13.975, 22.412], [-15.71, 13.975, 24.146], [-14.265, 13.14, 24.64], [-15.71, 13.975, 19.91], [-15.71, 13.975, 18.176], [-14.264, 13.14, 17.685], [-17.156, 14.81, 21.161], [-17.156, 16.479, 22.412], [-17.156, 16.479, 24.146], [-15.71, 15.644, 24.64], [-17.156, 16.479, 19.91], [-17.155, 16.48, 18.176], [-15.71, 15.644, 17.685], [-9.927, 7.296, 21.161], [-9.927, 8.966, 22.412], [-9.927, 8.966, 24.146], [-8.481, 8.131, 24.64], [-9.926, 8.966, 19.91], [-9.927, 8.966, 18.175], [-8.48, 8.132, 17.685], [-11.373, 9.801, 21.161], [-11.373, 11.47, 22.412], [-11.373, 11.47, 24.146], [-9.927, 10.635, 24.64], [-11.372, 11.471, 19.91], [-11.372, 11.47, 18.176], [-9.926, 10.636, 17.685], [-12.818, 12.305, 21.161], [-12.819, 13.975, 22.412], [-12.819, 13.975, 24.146], [-11.373, 13.14, 24.64], [-12.818, 13.975, 19.91], [-12.818, 13.975, 18.176], [-11.373, 13.14, 17.685], [-14.264, 14.81, 21.161], [-14.265, 16.479, 22.412], [-14.265, 16.479, 24.146], [-12.819, 15.644, 24.64], [-14.264, 16.479, 19.91], [-14.264, 16.479, 18.175], [-12.819, 15.645, 17.685], [-7.035, 7.296, 21.161], [-7.035, 8.966, 22.412], [-7.035, 8.966, 24.146], [-5.589, 8.131, 24.64], [-7.034, 8.966, 19.91], [-7.036, 8.966, 18.177], [-5.589, 8.131, 17.685], [-8.481, 9.801, 21.161], [-8.481, 11.47, 22.412], [-8.481, 11.47, 24.146], [-7.035, 10.635, 24.64], [-8.48, 11.47, 19.91], [-8.482, 11.471, 18.177], [-7.035, 10.636, 17.685], [-9.927, 12.305, 21.161], [-9.927, 13.975, 22.412], [-9.927, 13.975, 24.146], [-8.481, 13.14, 24.64], [-9.926, 13.975, 19.91], [-9.927, 13.975, 18.176], [-8.48, 13.14, 17.686], [-11.373, 14.81, 21.161], [-11.373, 16.479, 22.412], [-11.373, 16.479, 24.146], [-9.927, 15.644, 24.64], [-11.372, 16.479, 19.91], [-11.373, 16.48, 18.176], [-9.926, 15.645, 17.685], [-4.143, 7.296, 21.161], [-4.143, 8.966, 22.412], [-4.143, 8.966, 24.146], [-2.697, 8.131, 24.64], [-4.143, 8.966, 19.91], [-4.142, 8.966, 18.176], [-2.697, 8.131, 17.685], [-5.589, 9.801, 21.161], [-5.589, 11.47, 22.412], [-5.589, 11.47, 24.146], [-4.143, 10.635, 24.64], [-5.589, 11.47, 19.91], [-5.588, 11.47, 18.176], [-4.143, 10.636, 17.685], [-7.035, 12.305, 21.161], [-7.035, 13.975, 22.412], [-7.035, 13.975, 24.146], [-5.589, 13.14, 24.64], [-7.035, 13.975, 19.91], [-7.035, 13.974, 18.177], [-5.589, 13.14, 17.685], [-8.481, 14.81, 21.161], [-8.481, 16.479, 22.412], [-8.481, 16.479, 24.146], [-7.035, 15.644, 24.64], [-8.48, 16.48, 19.91], [-8.481, 16.478, 18.177], [-7.035, 15.644, 17.685], [-5.52, 8.192, 14.158], [-3.705, 5.494, 14.141], [-1.872, 2.765, 14.122], [-0.023, 0.007, 14.113], [-9.994, 9.128, 14.106], [-8.109, 6.335, 14.113], [-6.27, 3.59, 14.114], [-4.436, 0.869, 14.149], [-12.621, 7.283, 14.122], [-10.785, 4.565, 14.123], [-8.962, 1.843, 14.126], [-3.286, 7.741, 11.648], [-1.446, 5.009, 11.648], [-11.173, 2.277, 11.648], [-12.225, 9.562, 11.648], [-7.755, 8.652, 11.648], [-5.915, 5.92, 11.648], [-4.075, 3.187, 11.648], [-2.235, 0.455, 11.648], [-10.384, 6.83, 11.648], [-8.544, 4.098, 11.648], [-6.704, 1.366, 11.648], [-12.619, 7.286, 9.27], [-10.779, 4.554, 9.27], [-8.938, 1.821, 9.27], [-9.99, 9.107, 9.27], [-5.521, 8.196, 9.27], [-3.68, 5.464, 9.27], [-1.84, 2.732, 9.27], [0.0, 0.0, 9.27], [-8.15, 6.375, 9.27], [-6.31, 3.643, 9.27], [-4.469, 0.911, 9.27], [-10.384, 6.83, 6.804], [-8.544, 4.098, 6.804], [-6.704, 1.366, 6.804], [-7.755, 8.652, 6.804], [-3.286, 7.741, 6.804], [-1.446, 5.009, 6.804], [-11.173, 2.277, 6.804], [-12.225, 9.562, 6.804], [-5.915, 5.92, 6.804], [-4.075, 3.187, 6.804], [-2.235, 0.455, 6.804]]}}, {"contact_thickness": "5 planes", "contact_strains": [0.0275, -0.0051], "area_A2": 115.88, "weight": 0.5, "values": {"electron_barrier_eV": 0.926, "hole_barrier_eV": 1.768, "work_function_of_slab_underside_eV": 4.081, "vacuum_level_change_on_adding_sheet_eV": -0.299, "rigid_work_of_separation_J_per_m2": 0.295, "spacing_between_outer_planes_A": 3.56}, "largest_force_eV_per_A": 0.024, "structure_from_learned_potential": {"cell_A": [[-2.892, 10.018, 0.0], [-11.567, 0.0, 0.0], [0.0, 0.0, 34.069]], "symbols": ["W", "N", "Si", "N", "N", "Si", "N", "W", "N", "Si", "N", "N", "Si", "N", "W", "N", "Si", "N", "N", "Si", "N", "W", "N", "Si", "N", "N", "Si", "N", "W", "N", "Si", "N", "N", "Si", "N", "W", "N", "Si", "N", "N", "Si", "N", "W", "N", "Si", "N", "N", "Si", "N", "W", "N", "Si", "N", "N", "Si", "N", "W", "N", "Si", "N", "N", "Si", "N", "W", "N", "Si", "N", "N", "Si", "N", "W", "N", "Si", "N", "N", "Si", "N", "W", "N", "Si", "N", "N", "Si", "N", "W", "N", "Si", "N", "N", "Si", "N", "W", "N", "Si", "N", "N", "Si", "N", "W", "N", "Si", "N", "N", "Si", "N", "W", "N", "Si", "N", "N", "Si", "N", "In", "In", "In", "In", "In", "In", "In", "In", "In", "In", "In", "In", "In", "In", "In", "In", "In", "In", "In", "In", "In", "In", "In", "In", "In", "In", "In", "In", "In", "In", "In", "In", "In", "In", "In", "In", "In", "In", "In", "In", "In", "In", "In", "In", "In", "In", "In", "In", "In", "In", "In", "In", "In", "In", "In"], "positions_A": [[-12.817, 7.306, 23.566], [-12.818, 8.976, 24.835], [-12.818, 8.974, 26.562], [-11.372, 8.139, 27.069], [-12.817, 8.976, 22.294], [-12.815, 8.976, 20.576], [-11.37, 8.14, 20.066], [-14.263, 9.81, 23.566], [-14.264, 11.48, 24.835], [-14.264, 11.478, 26.562], [-12.818, 10.644, 27.069], [-14.263, 11.48, 22.295], [-14.26, 11.48, 20.577], [-12.816, 10.645, 20.065], [-15.709, 12.315, 23.566], [-15.71, 13.984, 24.835], [-15.71, 13.982, 26.561], [-14.264, 13.148, 27.069], [-15.709, 13.985, 22.294], [-15.705, 13.984, 20.575], [-14.261, 13.149, 20.065], [-17.155, 14.819, 23.566], [-17.156, 16.489, 24.835], [-17.156, 16.487, 26.561], [-15.71, 15.652, 27.069], [-17.155, 16.488, 22.294], [-17.151, 16.49, 20.576], [-15.707, 15.654, 20.063], [-9.925, 7.306, 23.566], [-9.926, 8.976, 24.835], [-9.926, 8.974, 26.561], [-8.48, 8.139, 27.069], [-9.925, 8.976, 22.294], [-9.924, 8.976, 20.575], [-8.478, 8.141, 20.064], [-11.371, 9.811, 23.566], [-11.372, 11.48, 24.835], [-11.372, 11.478, 26.562], [-9.926, 10.644, 27.069], [-11.371, 11.48, 22.295], [-11.37, 11.48, 20.576], [-9.924, 10.645, 20.064], [-12.817, 12.315, 23.566], [-12.818, 13.984, 24.835], [-12.818, 13.983, 26.562], [-11.372, 13.148, 27.069], [-12.817, 13.984, 22.295], [-12.816, 13.984, 20.576], [-11.37, 13.149, 20.064], [-14.263, 14.819, 23.566], [-14.264, 16.489, 24.835], [-14.264, 16.487, 26.562], [-12.818, 15.653, 27.069], [-14.263, 16.489, 22.294], [-14.262, 16.488, 20.575], [-12.816, 15.653, 20.064], [-7.034, 7.306, 23.565], [-7.034, 8.975, 24.834], [-7.035, 8.974, 26.561], [-5.588, 8.139, 27.068], [-7.032, 8.977, 22.292], [-7.034, 8.975, 20.574], [-5.586, 8.142, 20.055], [-8.479, 9.811, 23.565], [-8.48, 11.48, 24.834], [-8.48, 11.478, 26.561], [-7.034, 10.644, 27.068], [-8.478, 11.48, 22.293], [-8.481, 11.48, 20.576], [-7.033, 10.646, 20.056], [-9.925, 12.315, 23.566], [-9.926, 13.985, 24.835], [-9.926, 13.982, 26.561], [-8.48, 13.148, 27.068], [-9.925, 13.985, 22.294], [-9.926, 13.985, 20.576], [-8.478, 13.151, 20.061], [-11.371, 14.82, 23.566], [-11.372, 16.489, 24.835], [-11.372, 16.487, 26.561], [-9.926, 15.653, 27.069], [-11.372, 16.489, 22.294], [-11.37, 16.489, 20.574], [-9.924, 15.654, 20.063], [-4.142, 7.306, 23.566], [-4.143, 8.975, 24.834], [-4.143, 8.974, 26.561], [-2.696, 8.139, 27.069], [-4.143, 8.975, 22.293], [-4.137, 8.976, 20.574], [-2.693, 8.141, 20.064], [-5.588, 9.811, 23.565], [-5.589, 11.48, 24.834], [-5.589, 11.478, 26.561], [-4.143, 10.644, 27.069], [-5.589, 11.48, 22.292], [-5.584, 11.481, 20.574], [-4.139, 10.646, 20.062], [-7.033, 12.315, 23.565], [-7.035, 13.984, 24.834], [-7.035, 13.982, 26.561], [-5.588, 13.148, 27.068], [-7.033, 13.985, 22.293], [-7.032, 13.984, 20.576], [-5.585, 13.15, 20.061], [-8.479, 14.82, 23.565], [-8.481, 16.489, 24.834], [-8.481, 16.487, 26.561], [-7.034, 15.652, 27.068], [-8.478, 16.49, 22.292], [-8.479, 16.489, 20.575], [-7.031, 15.655, 20.06], [-5.526, 8.191, 16.843], [-3.734, 5.521, 16.823], [-1.891, 2.792, 16.765], [-0.016, 0.024, 16.795], [-10.007, 9.158, 16.714], [-8.121, 6.338, 16.712], [-6.236, 3.544, 16.779], [-4.416, 0.833, 16.853], [-12.624, 7.3, 16.808], [-10.804, 4.593, 16.8], [-8.971, 1.893, 16.744], [-3.286, 7.741, 14.324], [-1.446, 5.009, 14.324], [-11.173, 2.277, 14.324], [-12.225, 9.562, 14.324], [-7.755, 8.652, 14.324], [-5.915, 5.92, 14.324], [-4.075, 3.187, 14.324], [-2.235, 0.455, 14.324], [-10.384, 6.83, 14.324], [-8.544, 4.098, 14.324], [-6.704, 1.366, 14.324], [-12.619, 7.286, 11.884], [-10.779, 4.554, 11.884], [-8.938, 1.821, 11.884], [-9.99, 9.107, 11.884], [-5.521, 8.196, 11.884], [-3.68, 5.464, 11.884], [-1.84, 2.732, 11.884], [0.0, 0.0, 11.884], [-8.15, 6.375, 11.884], [-6.31, 3.643, 11.884], [-4.469, 0.911, 11.884], [-10.384, 6.83, 9.443], [-8.544, 4.098, 9.443], [-6.704, 1.366, 9.443], [-7.755, 8.652, 9.443], [-3.286, 7.741, 9.443], [-1.446, 5.009, 9.443], [-11.173, 2.277, 9.443], [-12.225, 9.562, 9.443], [-5.915, 5.92, 9.443], [-4.075, 3.187, 9.443], [-2.235, 0.455, 9.443], [-8.15, 6.375, 7.0], [-6.31, 3.643, 7.0], [-4.469, 0.911, 7.0], [-5.521, 8.196, 7.0], [-12.619, 7.286, 7.0], [-10.779, 4.554, 7.0], [-8.938, 1.821, 7.0], [-9.99, 9.107, 7.0], [-3.68, 5.464, 7.0], [-1.84, 2.732, 7.0], [0.0, 0.0, 7.0]]}, "structure_after_dft": {"cell_A": [[-2.892, 10.018, 0.0], [-11.567, 0.0, 0.0], [0.0, 0.0, 34.069]], "symbols": ["W", "N", "Si", "N", "N", "Si", "N", "W", "N", "Si", "N", "N", "Si", "N", "W", "N", "Si", "N", "N", "Si", "N", "W", "N", "Si", "N", "N", "Si", "N", "W", "N", "Si", "N", "N", "Si", "N", "W", "N", "Si", "N", "N", "Si", "N", "W", "N", "Si", "N", "N", "Si", "N", "W", "N", "Si", "N", "N", "Si", "N", "W", "N", "Si", "N", "N", "Si", "N", "W", "N", "Si", "N", "N", "Si", "N", "W", "N", "Si", "N", "N", "Si", "N", "W", "N", "Si", "N", "N", "Si", "N", "W", "N", "Si", "N", "N", "Si", "N", "W", "N", "Si", "N", "N", "Si", "N", "W", "N", "Si", "N", "N", "Si", "N", "W", "N", "Si", "N", "N", "Si", "N", "In", "In", "In", "In", "In", "In", "In", "In", "In", "In", "In", "In", "In", "In", "In", "In", "In", "In", "In", "In", "In", "In", "In", "In", "In", "In", "In", "In", "In", "In", "In", "In", "In", "In", "In", "In", "In", "In", "In", "In", "In", "In", "In", "In", "In", "In", "In", "In", "In", "In", "In", "In", "In", "In", "In"], "positions_A": [[-12.819, 7.303, 23.605], [-12.819, 8.972, 24.856], [-12.819, 8.973, 26.591], [-11.373, 8.138, 27.085], [-12.819, 8.972, 22.354], [-12.82, 8.972, 20.62], [-11.374, 8.137, 20.13], [-14.265, 9.807, 23.605], [-14.265, 11.477, 24.856], [-14.265, 11.477, 26.591], [-12.819, 10.642, 27.085], [-14.265, 11.477, 22.354], [-14.265, 11.476, 20.619], [-12.82, 10.641, 20.129], [-15.711, 12.312, 23.605], [-15.711, 13.981, 24.857], [-15.71, 13.982, 26.591], [-14.265, 13.147, 27.085], [-15.711, 13.981, 22.354], [-15.711, 13.981, 20.62], [-14.266, 13.145, 20.129], [-17.157, 14.816, 23.606], [-17.157, 16.486, 24.857], [-17.156, 16.486, 26.591], [-15.71, 15.651, 27.085], [-17.157, 16.486, 22.354], [-17.157, 16.485, 20.62], [-15.712, 15.65, 20.129], [-9.927, 7.303, 23.605], [-9.927, 8.972, 24.857], [-9.927, 8.973, 26.591], [-8.481, 8.138, 27.085], [-9.927, 8.972, 22.354], [-9.928, 8.972, 20.62], [-8.482, 8.137, 20.13], [-11.373, 9.807, 23.605], [-11.373, 11.477, 24.856], [-11.373, 11.477, 26.591], [-9.927, 10.642, 27.085], [-11.373, 11.477, 22.354], [-11.374, 11.476, 20.62], [-9.928, 10.642, 20.129], [-12.819, 12.312, 23.605], [-12.819, 13.981, 24.856], [-12.819, 13.982, 26.591], [-11.373, 13.147, 27.085], [-12.819, 13.981, 22.354], [-12.82, 13.98, 20.62], [-11.374, 13.146, 20.13], [-14.265, 14.816, 23.605], [-14.265, 16.486, 24.856], [-14.265, 16.486, 26.591], [-12.819, 15.651, 27.085], [-14.265, 16.486, 22.354], [-14.266, 16.485, 20.62], [-12.82, 15.65, 20.13], [-7.036, 7.303, 23.606], [-7.035, 8.972, 24.857], [-7.035, 8.973, 26.591], [-5.589, 8.138, 27.085], [-7.035, 8.972, 22.355], [-7.037, 8.971, 20.622], [-5.59, 8.137, 20.131], [-8.481, 9.807, 23.606], [-8.481, 11.477, 24.857], [-8.481, 11.477, 26.591], [-7.035, 10.642, 27.085], [-8.481, 11.477, 22.355], [-8.483, 11.476, 20.621], [-7.036, 10.641, 20.131], [-9.927, 12.312, 23.606], [-9.927, 13.981, 24.857], [-9.927, 13.982, 26.591], [-8.481, 13.147, 27.085], [-9.927, 13.981, 22.354], [-9.928, 13.981, 20.62], [-8.482, 13.146, 20.13], [-11.373, 14.816, 23.605], [-11.373, 16.486, 24.857], [-11.373, 16.486, 26.591], [-9.927, 15.651, 27.085], [-11.373, 16.486, 22.354], [-11.374, 16.485, 20.62], [-9.928, 15.65, 20.13], [-4.143, 7.303, 23.606], [-4.143, 8.972, 24.857], [-4.143, 8.973, 26.591], [-2.697, 8.138, 27.085], [-4.144, 8.972, 22.355], [-4.143, 8.972, 20.621], [-2.699, 8.137, 20.129], [-5.589, 9.807, 23.606], [-5.589, 11.477, 24.857], [-5.589, 11.477, 26.591], [-4.143, 10.642, 27.085], [-5.59, 11.477, 22.355], [-5.59, 11.476, 20.621], [-4.144, 10.641, 20.129], [-7.035, 12.312, 23.606], [-7.035, 13.981, 24.857], [-7.035, 13.982, 26.591], [-5.589, 13.147, 27.085], [-7.035, 13.981, 22.355], [-7.036, 13.98, 20.621], [-5.59, 13.146, 20.13], [-8.481, 14.816, 23.606], [-8.481, 16.486, 24.857], [-8.481, 16.486, 26.591], [-7.035, 15.651, 27.085], [-8.481, 16.486, 22.355], [-8.483, 16.484, 20.622], [-7.036, 15.65, 20.131], [-5.523, 8.192, 16.589], [-3.689, 5.482, 16.564], [-1.86, 2.75, 16.573], [-0.017, 0.005, 16.564], [-9.988, 9.119, 16.561], [-8.137, 6.364, 16.564], [-6.293, 3.624, 16.559], [-4.452, 0.892, 16.579], [-12.616, 7.294, 16.579], [-10.786, 4.56, 16.571], [-8.953, 1.831, 16.57], [-3.286, 7.741, 14.183], [-1.446, 5.009, 14.183], [-11.173, 2.277, 14.183], [-12.225, 9.562, 14.183], [-7.755, 8.652, 14.183], [-5.915, 5.92, 14.183], [-4.075, 3.187, 14.183], [-2.235, 0.455, 14.183], [-10.384, 6.83, 14.183], [-8.544, 4.098, 14.183], [-6.704, 1.366, 14.183], [-12.619, 7.286, 11.766], [-10.779, 4.554, 11.766], [-8.938, 1.821, 11.766], [-9.99, 9.107, 11.766], [-5.521, 8.196, 11.766], [-3.68, 5.464, 11.766], [-1.84, 2.732, 11.766], [0.0, 0.0, 11.766], [-8.15, 6.375, 11.766], [-6.31, 3.643, 11.766], [-4.469, 0.911, 11.766], [-10.384, 6.83, 9.352], [-8.544, 4.098, 9.352], [-6.704, 1.366, 9.352], [-7.755, 8.652, 9.352], [-3.286, 7.741, 9.352], [-1.446, 5.009, 9.352], [-11.173, 2.277, 9.352], [-12.225, 9.562, 9.352], [-5.915, 5.92, 9.352], [-4.075, 3.187, 9.352], [-2.235, 0.455, 9.352], [-8.15, 6.375, 6.969], [-6.31, 3.643, 6.969], [-4.469, 0.911, 6.969], [-5.521, 8.196, 6.969], [-12.619, 7.286, 6.969], [-10.779, 4.554, 6.969], [-8.938, 1.821, 6.969], [-9.99, 9.107, 6.969], [-3.68, 5.464, 6.969], [-1.84, 2.732, 6.969], [0.0, 0.0, 6.969]]}}], "run_times": ["starting structure from the learned potential PET-MAD, 2 runs (156 to 167 atoms): 105 to 134 s each on 16 vCPUs (AMD EPYC).", "r²SCAN+rVV10 relaxation in our DFT code, 2 runs (156 to 167 atoms): 667 to 720 s each on 60 vCPUs (AMD EPYC).", "r²SCAN+rVV10 single point in our DFT code, 2 runs (156 to 167 atoms): 238 to 298 s each on 60 vCPUs (AMD EPYC).", "r²SCAN+rVV10 single points on the whole and its two parts in our DFT code, 2 runs (156 to 167 atoms): 154 to 191 s each on 60 vCPUs (AMD EPYC)."]}